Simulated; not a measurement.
{"material": "LaAl₀.₂₅Lu₀.₇₅O₃/Ba₀.₅Ca₀.₅Zr₀.₂₅Sn₀.₇₅O₃ on Ba₀.₅Ca₀.₅Zr₀.₂₅Sn₀.₇₅O₃(001)", "family": "junctions of perovskite oxides", "design": {"substrate": "Ba0.5Ca0.5Zr0.25Sn0.75O3", "face": "001", "first": "LaAl0.25Lu0.75O3", "second": "Ba0.5Ca0.5Zr0.25Sn0.75O3"}, "junction": "LaAl₀.₂₅Lu₀.₇₅O₃/Ba₀.₅Ca₀.₅Zr₀.₂₅Sn₀.₇₅O₃ on Ba₀.₅Ca₀.₅Zr₀.₂₅Sn₀.₇₅O₃(001)", "structure": "perovskite", "substrate": "Ba₀.₅Ca₀.₅Zr₀.₂₅Sn₀.₇₅O₃", "face": "(001)", "method": {"program": "dft", "version": "0.2.0 for most permittivities and relaxations of superlattices", "settings": "PAW at 520 eV. Each layer is relaxed in r²SCAN as a strained bulk crystal. Its band edges are those of a dielectric-dependent hybrid, which is PBE0 with its share of exact exchange set once to the inverse of the layer's electronic permittivity in r²SCAN. r²SCAN adds the shifts from a finer k-mesh and from spin–orbit coupling. The potentials at the atoms of an r²SCAN superlattice line up the two layers, whose middles are held while the interfaces relax, and the barriers are the mean of its two interfaces'."}, "check_against_measurements": {"summary": "The barrier for holes was compared with five measured junctions (Schafranek et al., 2011; Treske et al., 2015; Baniecki et al., 2017; Kim et al., 2019; Hoffmann et al., 2026), which are too few for a verdict. Two of the five are photoemission values that their authors think 0.3 and 0.4 eV too small, and two more junctions were left out since laboratories disagree. Its mean error was 0.58 eV in a value, more than the measured values' mean size of 0.34 eV, and 0.43 eV in a change between two junctions, which beats predicting no change (0.73 eV) only through one of the five. Two barriers calculated as 1.1 eV were measured as 0.16 and 0.30 eV, and one calculated as −0.54 eV as 0.15 eV. HSE06, which hadn't been chosen beforehand, did better on the same five, with 0.37 eV in a value and 0.16 eV in a change. The barrier for electrons did worse than predicting no change, with a mean error of 1.2 eV on six junctions, whose values were derived from valence offsets and gaps, or from tunnelling fits that their authors call underestimates (Kim et al., 2017 and 2019; Cho et al., 2021). Alloys and the gaps are unchecked.", "properties": {"barrier for holes": {"bar": "missed, with too few cases, an error in a change of 0.43 eV, against a bar of 0.35 and 0.73 for predicting no change, and an error in a value of 0.58 eV, against a bar of 0.17", "least_change_taken_as_resolved": "0.75 eV"}}, "failed": {"barrier for electrons": "an error in a change of 0.83 eV, against a bar of 0.13 and 0.27 for predicting no change"}}, "warnings": "An alloy is one small ordered cell, the interfaces are undoped, and the atoms don't vibrate. Whether a layer could be grown, or would relax its strain, separate or take another structure, is untested. Each bulk layer keeps a centre of inversion, so a ferroelectric is calculated unpolarised. The superlattice's free planes can polarise. In five junctions with a titanate, barring their moves in the plane changed the r²SCAN line-up by up to 0.05 eV. Relaxed in the DFT code's r²SCAN, eleven alloys' lattice constants lay from 0.1% below to 0.8% above the interpolated ones, so an alloy's strains can be out by that much. Two B cations in equal amounts are in rock-salt order, whose gap may be far from a random alloy's. The layers share an AO plane at one interface and a BO₂ plane at the other, and the barriers are the mean of the two. Those planes leave no charge even where the cations' valences differ, so any electron gas is left out.", "definitions": "The barrier for electrons is the second layer's conduction edge less the first's, and that for holes is the first's valence edge less the second's. Of the four methods, the last is the result, and the only one that the check against measurements speaks of. The substrate only sets the lattice in the plane. Strain is positive under tension, against a lattice that in an alloy is interpolated linearly between calculated ones.", "barriers_from_the_first_layer_into_the_second_eV": {"r²SCAN": {"electrons": -2.045, "holes": 1.156}, "HSE06": {"electrons": -2.483, "holes": 0.88}, "dielectric-dependent hybrid": {"electrons": -2.455, "holes": 0.975}, "that hybrid with spin–orbit coupling": {"electrons": -2.457, "holes": 1.189}}, "calculated_alignment": "staggered (type II)", "layers": [{"material": "LaAl₀.₂₅Lu₀.₇₅O₃", "is_an_ordered_model_of_an_alloy": true, "strains_along_the_cell_vectors_in_the_plane_percent": [-0.64, -0.64], "principal_strains_in_the_plane_percent": [-0.64, -0.64], "strain_along_the_growth_percent": 1.49, "mean_bonds_A": {"Al–O": 1.98, "Lu–O": 2.187}, "warning": "The spin–orbit shift of a valence edge with Lu 4f in it is r²SCAN's, and is too large. In LaLuO₃ the DFT code gives 0.21 eV in r²SCAN, and 0.04 eV in the hybrid itself.", "mean_B_O_B_angles_degrees": {"in the plane": 146.8, "across the plane": 146.7}, "electronic_permittivity_r2scan": 4.39, "share_of_exact_exchange": 0.228, "orbitals_of_the_edges_r2scan": {"valence": {"O 2p": 0.653, "Lu 5p": 0.008, "Lu 4f": 0.314, "La 5d": 0.015, "La 4f": 0.006}, "conduction": {"O 2p": 0.029, "Lu 5d": 0.242, "La 5d": 0.174, "La 4f": 0.548}}, "gap_eV": {"r²SCAN": 4.405, "HSE06": 6.067, "dielectric-dependent hybrid": 6.593, "that hybrid with spin–orbit coupling": 6.383}, "structure_before_relaxing_A": {"symbols": ["O", "O", "O", "O", "O", "O", "O", "O", "O", "O", "O", "O", "Al", "Lu", "Lu", "Lu", "La", "La", "La", "La"], "cell": [[5.74, 0.0, 0.0], [0.0, 5.74, 0.0], [0.0, 0.0, 8.201558]], "positions": [[1.2915, 1.5785, -0.205037], [4.1615, 1.2915, 0.205037], [1.5785, 4.4485, -0.205037], [4.4485, 4.1615, 0.205037], [0.287003, 0.0, 2.050389], [2.582997, 2.87, 2.050389], [1.2915, 1.5785, 4.305816], [4.1615, 1.2915, 3.895742], [1.5785, 4.4485, 4.305816], [4.4485, 4.1615, 3.895742], [-0.287003, 0.0, 6.151168], [3.157003, 2.87, 6.151168], [0.0, 0.0, 0.0], [2.87, 2.87, 0.0], [0.0, 0.0, 4.100779], [2.87, 2.87, 4.100779], [2.87, 0.0, 2.050389], [0.0, 2.87, 2.050389], [2.87, 0.0, 6.151168], [0.0, 2.87, 6.151168]]}, "structure_after_relaxing_A": {"symbols": ["O", "O", "O", "O", "O", "O", "O", "O", "O", "O", "O", "O", "Al", "Lu", "Lu", "Lu", "La", "La", "La", "La"], "cell": [[5.74, 0.0, 0.0], [0.0, 5.74, 0.0], [0.04505, -0.033602, 8.291611]], "positions": [[1.18059, 1.521827, 7.893789], [4.214251, 1.146637, 0.400022], [1.570799, 4.559761, 7.891589], [4.60446, 4.18457, 0.397822], [0.580183, 0.170181, 1.930503], [2.275312, 3.072879, 2.061149], [1.110186, 1.761948, 4.660842], [3.983663, 1.072526, 3.599648], [1.801388, 4.633872, 4.691963], [4.674865, 3.944449, 3.630769], [5.204867, -0.203783, 6.361108], [3.509739, 2.633518, 6.230462], [0.0, -0.0, -0.0], [2.87, 2.87, 0.0], [0.022525, -0.016801, 4.145805], [2.892525, 2.853199, 4.145805], [2.949269, -0.216976, 1.979488], [-0.045668, 2.613296, 1.977967], [2.835781, 0.183373, 6.312123], [0.090719, 3.093102, 6.313644]]}}, {"material": "Ba₀.₅Ca₀.₅Zr₀.₂₅Sn₀.₇₅O₃", "is_an_ordered_model_of_an_alloy": true, "strains_along_the_cell_vectors_in_the_plane_percent": [0.0, 0.0], "principal_strains_in_the_plane_percent": [0.0, 0.0], "strain_along_the_growth_percent": 0.74, "mean_bonds_A": {"Zr–O": 2.09, "Sn–O": 2.068}, "mean_B_O_B_angles_degrees": {"in the plane": 159.2, "across the plane": 157.1}, "electronic_permittivity_r2scan": 4.14, "share_of_exact_exchange": 0.241, "orbitals_of_the_edges_r2scan": {"valence": {"O 2p": 0.984, "Ba 5p": 0.009}, "conduction": {"O 2s": 0.221, "O 2p": 0.21, "Zr 5s": 0.025, "Zr 4d": 0.01, "Sn 5s": 0.42, "Ba 5s": 0.006, "Ba 6s": 0.055, "Ca 4s": 0.046}}, "gap_eV": {"r²SCAN": 3.516, "HSE06": 4.464, "dielectric-dependent hybrid": 5.113, "that hybrid with spin–orbit coupling": 5.116}, "structure_before_relaxing_A": {"symbols": ["O", "O", "O", "O", "O", "O", "O", "O", "O", "O", "O", "O", "Zr", "Sn", "Sn", "Sn", "Ba", "Ca", "Ba", "Ca"], "cell": [[5.74, 0.0, 0.0], [0.0, 5.74, 0.0], [0.0, 0.0, 8.118]], "positions": [[1.2915, 1.5785, -0.20294], [4.1615, 1.2915, 0.20294], [1.5785, 4.4485, -0.20294], [4.4485, 4.1615, 0.20294], [0.287015, 0.0, 2.0295], [2.582985, 2.87, 2.0295], [1.2915, 1.5785, 4.26194], [4.1615, 1.2915, 3.85606], [1.5785, 4.4485, 4.26194], [4.4485, 4.1615, 3.85606], [-0.287015, 0.0, 6.0885], [3.157015, 2.87, 6.0885], [0.0, 0.0, 0.0], [2.87, 2.87, 0.0], [0.0, 0.0, 4.059], [2.87, 2.87, 4.059], [2.87, 0.0, 2.0295], [0.0, 2.87, 2.0295], [2.87, 0.0, 6.0885], [0.0, 2.87, 6.0885]]}, "structure_after_relaxing_A": {"symbols": ["O", "O", "O", "O", "O", "O", "O", "O", "O", "O", "O", "O", "Zr", "Sn", "Sn", "Sn", "Ba", "Ca", "Ba", "Ca"], "cell": [[5.74, 0.0, 0.0], [0.0, 5.74, 0.0], [-0.005312, 0.024814, 8.178352]], "positions": [[1.210316, 1.705441, 7.804925], [4.116359, 1.266668, 0.07538], [1.618329, 4.498146, 8.102972], [4.524372, 4.059373, 0.373427], [0.213751, 0.310498, 2.066616], [2.43423, 2.743757, 2.05648], [1.202553, 1.680066, 4.46456], [4.149581, 1.298636, 3.990419], [1.585107, 4.466178, 4.187933], [4.532135, 4.084748, 3.713792], [5.520937, -0.285684, 6.111736], [3.300458, 3.021057, 6.121872], [0.0, -0.0, 0.0], [2.87, 2.87, -0.0], [-0.002656, 0.012407, 4.089176], [2.867344, 2.882407, 4.089176], [2.904202, -0.074813, 2.057831], [0.030621, 2.748149, 2.090954], [2.830486, 0.099628, 6.120521], [-0.035932, 3.016666, 6.087398]]}}], "superlattice": {"thicknesses_A": {"Ba₀.₅Ca₀.₅Zr₀.₂₅Sn₀.₇₅O₃": 22.5, "LaAl₀.₂₅Lu₀.₇₅O₃": 26.9}, "atoms_held": [1, 3, 6, 8, 11, 14, 17, 20, 23, 26, 29, 31, 34, 36, 39, 42, 45, 48, 51, 53, 56, 59, 63, 66, 70, 73, 76, 79, 82, 85, 89, 92, 95, 98, 102, 105, 108, 111, 115, 118], "structure_before_relaxing_A": {"symbols": ["O", "O", "O", "O", "O", "O", "O", "O", "O", "O", "O", "O", "O", "O", "O", "O", "O", "O", "O", "O", "O", "O", "O", "O", "O", "O", "O", "O", "O", "O", "O", "O", "O", "Zr", "Zr", "Zr", "Sn", "Sn", "Sn", "Sn", "Sn", "Sn", "Sn", "Sn", "Ba", "Ba", "Ba", "Ca", "Ca", "Ca", "Ba", "Ba", "Ca", "Ca", "Ca", "O", "O", "O", "O", "O", "O", "O", "O", "O", "O", "O", "O", "O", "O", "O", "O", "O", "O", "O", "O", "O", "O", "O", "O", "O", "O", "O", "O", "O", "O", "O", "O", "O", "O", "O", "O", "O", "O", "O", "Al", "Al", "Al", "Lu", "Lu", "Lu", "Lu", "Lu", "Lu", "Lu", "Lu", "Lu", "Lu", "La", "La", "La", "La", "La", "La", "La", "La", "La", "La", "La", "La", "La"], "cell": [[5.74, 0.0, 0.0], [0.0, 5.74, 0.0], [0.131804, -0.040968, 49.438204]], "positions": [[1.347432, 1.639659, 49.064777], [1.210316, 1.705441, 7.804925], [1.205004, 1.730255, 15.983277], [4.111047, 1.291482, 8.253732], [4.105735, 1.316296, 16.432084], [1.755445, 4.432364, 49.362824], [1.618329, 4.498146, 8.102972], [1.613017, 4.52296, 16.281324], [4.51906, 4.084187, 8.551779], [4.513748, 4.109001, 16.730131], [0.213751, 0.310498, 2.066616], [0.208439, 0.335312, 10.244968], [0.203127, 0.360126, 18.42332], [2.43423, 2.743757, 2.05648], [2.428918, 2.768571, 10.234832], [2.423606, 2.793385, 18.413184], [1.202553, 1.680066, 4.46456], [1.197241, 1.70488, 12.642912], [1.191929, 1.729694, 20.821264], [4.149581, 1.298636, 3.990419], [4.144269, 1.32345, 12.168771], [4.138957, 1.348264, 20.347123], [1.585107, 4.466178, 4.187933], [1.579795, 4.490992, 12.366285], [1.574483, 4.515806, 20.544637], [4.532135, 4.084748, 3.713792], [4.526823, 4.109562, 11.892144], [4.521511, 4.134376, 20.070496], [5.520937, 5.454316, 6.111736], [5.515625, 5.47913, 14.290088], [3.300458, 3.021057, 6.121872], [3.295146, 3.045871, 14.300224], [3.289834, 3.070685, 22.478576], [-0.0, -0.0, 0.0], [5.734688, 0.024814, 8.178352], [5.729376, 0.049628, 16.356704], [2.864688, 2.894814, 8.178352], [2.859376, 2.919628, 16.356704], [5.737344, 0.012407, 4.089176], [5.732032, 0.037221, 12.267528], [5.72672, 0.062035, 20.44588], [2.867344, 2.882407, 4.089176], [2.862032, 2.907221, 12.267528], [2.85672, 2.932035, 20.44588], [2.904202, 5.665187, 2.057831], [2.89889, 5.690001, 10.236183], [2.893578, 5.714815, 18.414535], [0.030621, 2.748149, 2.090954], [5.765309, 2.772963, 10.269306], [5.759997, 2.797777, 18.447658], [2.830486, 0.099628, 6.120521], [2.825174, 0.124442, 14.298873], [5.704068, 3.016666, 6.087398], [5.698756, 3.04148, 14.26575], [5.693444, 3.066294, 22.444102], [1.132194, 1.615267, 24.165549], [1.177244, 1.581665, 32.45716], [1.222294, 1.548063, 40.748771], [4.210905, 1.206475, 24.963393], [4.255955, 1.172873, 33.255004], [4.301005, 1.139271, 41.546615], [4.214251, 1.146637, 0.400022], [1.522403, 4.653201, 24.163349], [1.567453, 4.619599, 32.45496], [1.612503, 4.585997, 40.746571], [4.601114, 4.244408, 24.961193], [4.646164, 4.210806, 33.252804], [4.691214, 4.177204, 41.544415], [4.60446, 4.18457, 0.397822], [0.576837, 0.230019, 26.493874], [0.621887, 0.196417, 34.785485], [0.666937, 0.162815, 43.077096], [2.271966, 3.132717, 26.62452], [2.317016, 3.099115, 34.916131], [2.362066, 3.065513, 43.207742], [1.10684, 1.821786, 29.224213], [1.15189, 1.788184, 37.515824], [1.19694, 1.754582, 45.807435], [3.980317, 1.132364, 28.163019], [4.025367, 1.098762, 36.45463], [4.070417, 1.06516, 44.746241], [1.798042, 4.69371, 29.255334], [1.843092, 4.660108, 37.546945], [1.888142, 4.626506, 45.838556], [4.671519, 4.004287, 28.19414], [4.716569, 3.970685, 36.485751], [4.761619, 3.937083, 44.777362], [5.156471, 5.629657, 22.632868], [5.201521, 5.596055, 30.924479], [5.246571, 5.562453, 39.21609], [5.291621, 5.528851, 47.507701], [3.506393, 2.693356, 30.793833], [3.551443, 2.659754, 39.085444], [3.596493, 2.626152, 47.377055], [5.736654, 0.059838, 24.563371], [5.781704, 0.026236, 32.854982], [5.826754, -0.007366, 41.146593], [2.866654, 2.929838, 24.563371], [2.911704, 2.896236, 32.854982], [2.956754, 2.862634, 41.146593], [2.87, 2.87, 0.0], [5.759179, 0.043037, 28.709176], [5.804229, 0.009435, 37.000787], [5.849279, -0.024167, 45.292398], [2.889179, 2.913037, 28.709176], [2.934229, 2.879435, 37.000787], [2.979279, 2.845833, 45.292398], [2.945923, 5.582862, 26.542859], [2.990973, 5.54926, 34.83447], [3.036023, 5.515658, 43.126081], [5.690986, 2.673134, 26.541338], [5.736036, 2.639532, 34.832949], [5.781086, 2.60593, 43.12456], [2.787385, 0.276813, 22.583883], [2.832435, 0.243211, 30.875494], [2.877485, 0.209609, 39.167105], [2.922535, 0.176007, 47.458716], [0.087373, 3.15294, 30.877015], [0.132423, 3.119338, 39.168626], [0.177473, 3.085736, 47.460237]]}, "structure_after_relaxing_A": {"symbols": ["O", "O", "O", "O", "O", "O", "O", "O", "O", "O", "O", "O", "O", "O", "O", "O", "O", "O", "O", "O", "O", "O", "O", "O", "O", "O", "O", "O", "O", "O", "O", "O", "O", "Zr", "Zr", "Zr", "Sn", "Sn", "Sn", "Sn", "Sn", "Sn", "Sn", "Sn", "Ba", "Ba", "Ba", "Ca", "Ca", "Ca", "Ba", "Ba", "Ca", "Ca", "Ca", "O", "O", "O", "O", "O", "O", "O", "O", "O", "O", "O", "O", "O", "O", "O", "O", "O", "O", "O", "O", "O", "O", "O", "O", "O", "O", "O", "O", "O", "O", "O", "O", "O", "O", "O", "O", "O", "O", "O", "Al", "Al", "Al", "Lu", "Lu", "Lu", "Lu", "Lu", "Lu", "Lu", "Lu", "Lu", "Lu", "La", "La", "La", "La", "La", "La", "La", "La", "La", "La", "La", "La", "La"], "cell": [[5.74, 0.0, 0.0], [0.0, 5.74, 0.0], [0.131804, -0.040968, 49.438204]], "positions": [[1.336139, 1.552809, 48.942162], [1.210316, 1.705441, 7.804925], [1.19831, 1.722733, 16.008839], [4.111047, 1.291482, 8.253732], [4.111862, 1.327996, 16.494747], [1.816718, 4.530207, 48.956513], [1.618329, 4.498146, 8.102972], [1.597498, 4.508003, 16.25979], [4.51906, 4.084187, 8.551779], [4.495238, 4.108635, 16.723326], [0.242168, 0.324537, 2.096316], [0.208439, 0.335312, 10.244968], [0.23935, 0.314742, 18.458952], [2.386774, 2.806183, 2.150668], [2.428918, 2.768571, 10.234832], [2.37237, 2.848838, 18.448985], [1.174234, 1.68082, 4.524122], [1.197241, 1.70488, 12.642912], [1.259005, 1.673526, 20.929585], [4.145025, 1.330005, 3.970608], [4.144269, 1.32345, 12.168771], [4.080169, 1.242662, 20.308857], [1.516858, 4.446111, 4.275212], [1.579795, 4.490992, 12.366285], [1.68608, 4.585915, 20.815735], [4.476414, 4.133567, 3.781659], [4.526823, 4.109562, 11.892144], [4.603371, 4.075, 20.022818], [5.487663, 5.474423, 6.139407], [5.515625, 5.47913, 14.290088], [3.303312, 3.014489, 6.142531], [3.295146, 3.045871, 14.300224], [3.411694, 2.884356, 22.413411], [-0.031871, -0.014512, 0.014624], [5.734688, 0.024814, 8.178352], [5.727319, 0.030362, 16.383277], [2.864688, 2.894814, 8.178352], [2.846143, 2.914135, 16.366242], [5.715854, 0.025306, 4.120342], [5.732032, 0.037221, 12.267528], [5.725493, 0.048944, 20.530018], [2.836209, 2.892768, 4.134], [2.862032, 2.907221, 12.267528], [2.902929, 2.921992, 20.461539], [2.883486, 5.652002, 2.090207], [2.89889, 5.690001, 10.236183], [2.883439, 5.680315, 18.44886], [0.03245, 2.752694, 2.318225], [5.765309, 2.772963, 10.269306], [5.719716, 2.741978, 18.385578], [2.827051, 0.1042, 6.130294], [2.825174, 0.124442, 14.298873], [5.704549, 3.040031, 6.140003], [5.698756, 3.04148, 14.26575], [5.780526, 3.168377, 22.598968], [1.142475, 1.615086, 24.09426], [1.177244, 1.581665, 32.45716], [1.224685, 1.543834, 40.732159], [4.200671, 1.180425, 24.804199], [4.255955, 1.172873, 33.255004], [4.303339, 1.130682, 41.527183], [3.980844, 0.996746, 0.081102], [1.565467, 4.682416, 24.134492], [1.567453, 4.619599, 32.45496], [1.613859, 4.57511, 40.733303], [4.6229, 4.252755, 24.875103], [4.646164, 4.210806, 33.252804], [4.692217, 4.169233, 41.517412], [4.815756, 3.899181, 0.480226], [0.581691, 0.246048, 26.437796], [0.621887, 0.196417, 34.785485], [0.674362, 0.146786, 43.025823], [2.278867, 3.138166, 26.564106], [2.317016, 3.099115, 34.916131], [2.36815, 3.045978, 43.183589], [1.138835, 1.802717, 29.229753], [1.15189, 1.788184, 37.515824], [1.250202, 1.694417, 45.773508], [4.005809, 1.15657, 28.0771], [4.025367, 1.098762, 36.45463], [4.085898, 1.044635, 44.734952], [1.791964, 4.684225, 29.23335], [1.843092, 4.660108, 37.546945], [1.885928, 4.590262, 45.758239], [4.667866, 4.022089, 28.111614], [4.716569, 3.970685, 36.485751], [4.764053, 3.927458, 44.678226], [5.252274, 5.563064, 22.520222], [5.193822, 5.591676, 30.897805], [5.246571, 5.562453, 39.21609], [5.304106, 5.432263, 47.379773], [3.511686, 2.697717, 30.773175], [3.551443, 2.659754, 39.085444], [3.643557, 2.674837, 47.347688], [5.793231, 0.052961, 24.509239], [5.781704, 0.026236, 32.854982], [5.829321, -0.015277, 41.120528], [2.848515, 2.938866, 24.48135], [2.911704, 2.896236, 32.854982], [2.961226, 2.855817, 41.131556], [2.947438, 2.885824, 0.047609], [5.764875, 0.050637, 28.663263], [5.804229, 0.009435, 37.000787], [5.876254, -0.060601, 45.195077], [2.898339, 2.91618, 28.666737], [2.934229, 2.879435, 37.000787], [3.01214, 2.844465, 45.263265], [2.969879, 5.581745, 26.47218], [2.990973, 5.54926, 34.83447], [3.051469, 5.499044, 43.103347], [5.6908, 2.688429, 26.441741], [5.736036, 2.639532, 34.832949], [5.79979, 2.594028, 43.069073], [2.832558, 0.251231, 22.585748], [2.819641, 0.245622, 30.856167], [2.877485, 0.209609, 39.167105], [2.945934, 0.223259, 47.351647], [0.095635, 3.154326, 30.859334], [0.132423, 3.119338, 39.168626], [0.230709, 3.038312, 47.397771]]}}, "run_times": ["r²SCAN relaxation of a strained layer in the DFT code, 4 runs (20 atoms): 86 to 487 s each on 16 vCPUs (Intel Xeon).", "r²SCAN bands and permittivity of a strained layer in the DFT code, 2 runs (20 atoms): 179 to 220 s each on 16 vCPUs (Intel Xeon).", "r²SCAN, HSE06, dielectric-dependent hybrid and spin–orbit levels of a strained layer in the DFT code, 2 runs (20 atoms): 370 to 1,028 s each on 16 vCPUs (Intel Xeon).", "r²SCAN relaxation of the superlattice (120 atoms): 581 s on 16 vCPUs (Intel Xeon)."]}